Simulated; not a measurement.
{"formula": "Mg2Ni5B2As", "space_group": "P4/mbm", "property": "relaxed structure and formation energy", "method": {"name": "r²SCAN", "program": "dft", "known_error": "On alloys and other crystals with few anions or none in our tests, it missed measured formation enthalpies by 0.05 eV per atom and volumes by 1.5% on average. Its competing phases and elements may have used any of our builds. Put on one zero, their energies agreed within 0.13 meV per atom in nine of ten, but about one magnetic run in fifty ended in another state."}, "notes": ["A learned potential took the relaxation's first steps, and DFT finished it. No distortion of lower symmetry was looked for, except any that an order of spins or orbitals brings, so the crystal may be unstable against one.", "The hull is built from a list of measured and predicted phases of these elements, in the same method. Most of those were relaxed by a learned potential and then loosely by DFT, which in a few left the potential's cell as it was.", "In our tests the cohesive energies of 22 transition metals missed by 0.4 eV per atom on average, and a compound carries its elements' errors in proportion.", "The states at the Fermi level are averaged over about 0.1 eV.", "A label such as Ni1 counts that element's sites, in the structure's order.", "Our list of phases has no other structure of this formula, so none was compared."], "values": {"formation_energy_eV_per_atom": -0.312, "energy_above_hull_meV_per_atom": 110, "cohesive_energy_eV_per_atom": 4.51, "band_gap_eV": 0.0, "states_at_fermi_level_per_eV_per_atom": 0.46, "unenhanced_sommerfeld_coefficient_mJ_per_K2_per_mol_of_atoms": 1.08, "density_g_per_cm3": 6.61, "volume_Å3_per_atom": 11.02, "magnetic_order": "none", "dimensions_of_bonding": 3, "is_polar": false, "nearest_neighbours_Å": {"Ni–B": 2.06, "Mg–B": 2.49, "Ni–As": 2.49}, "neighbours": {"Mg": "3 B (1 at 2.49 and 2 at 2.59 Å), 10 Ni (2 at 2.60, 4 at 2.68 and 4 at 2.73 Å) and 2 Mg at 2.97 Å", "Ni1": "4 B at 2.08 Å, 4 Ni at 2.47 Å and 4 Mg at 2.60 Å", "Ni2": "2 B at 2.06 Å (92° apart), 2 Ni at 2.47 and 2.55 Å, 2 As at 2.49 Å and 4 Mg (2 at 2.68 and 2 at 2.73 Å)", "B": "6 Ni (4 at 2.06 and 2 at 2.08 Å) and 3 Mg (1 at 2.49 and 2 at 2.59 Å)", "As": "8 Ni at 2.49 Å [AsNi₈ cube]"}, "lowest_mixture_of_other_formulas": [{"formula": "Mg2Ni21B6", "space_group": "Fm-3m", "share_of_atoms": 0.396, "formation_energy_eV_per_atom": -0.269, "structure_is_from": "Alexandria"}, {"formula": "Mg3As2", "space_group": "Ia-3", "share_of_atoms": 0.25, "formation_energy_eV_per_atom": -0.794, "structure_is_from": "the Materials Project"}, {"formula": "Ni2B", "space_group": "I4/mcm", "share_of_atoms": 0.218, "formation_energy_eV_per_atom": -0.288, "structure_is_from": "the Materials Project"}, {"formula": "MgNi3B2", "space_group": "P6_422", "share_of_atoms": 0.136, "formation_energy_eV_per_atom": -0.393, "structure_is_from": "the Materials Project"}], "energy_above_that_mixture_meV_per_atom": 110}, "structure": {"cell": {"a": 8.621, "c": 2.967}, "sites": [["Mg", "4g", 0.1755, 0.6755, 0], ["Ni", "2c", 0, 0.5, 0.5], ["Ni", "8j", 0.0694, 0.2218, 0.5], ["B", "4g", 0.3802, 0.8802, 0], ["As", "2a", 0, 0, 0]], "relaxed_in": "r²SCAN", "before_relaxation": {"source": "a calculated one from the Alexandria database", "space_group": "P4/mbm", "cell": {"a": 8.757, "c": 2.964}, "sites": [["Mg", "4g", 0.1757, 0.6757, 0], ["Ni", "2c", 0, 0.5, 0.5], ["Ni", "8j", 0.0696, 0.2229, 0.5], ["B", "4g", 0.3801, 0.8801, 0], ["As", "2a", 0, 0, 0]]}}, "notes_on_the_results": {"notes": ["The formation energy is relative to hcp Mg, ferromagnetic fcc Ni, α-rhombohedral B and black As (not its usual form).", "No lower state came from starting with parallel or opposed spins."]}, "run_times": {"relaxation_and_ground_state": ["The learned potential PET-OMat, first guess at the structure, which DFT may not use (20 atoms): 10 s on 4 vCPUs (AMD EPYC).", "r²SCAN single point, 7 runs (20 atoms): from 26 s (144 k-points, light settings) to 62 s (384 k-points) on 4 vCPUs (Intel Xeon), summing to 5.0 min.", "r²SCAN single point, 5 runs (spin-polarised, light settings): from 13 s (20 atoms, 144 k-points) to 25 s (40 atoms, 72 k-points) on 16 vCPUs (Intel Xeon), summing to 94 s.", "r²SCAN relaxation (20 atoms, 162 k-points, 5 steps): 11 s on 16 vCPUs (Intel Xeon).", "r²SCAN single point with band energies (20 atoms, 224 k-points, bands at 125 k-points): 33 s on 16 vCPUs (Intel Xeon).", "Together these used 58 vCPU-minutes."]}}